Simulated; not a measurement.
{"formula": "MnFeAl12", "space_group": "Amm2", "property": "surface energy and work function", "of": {"face": "(1 0 0)", "terminations": ["Al, with MnAl2 at 1.31 Å beneath it as cut", "2 Al, with Al at 0.85 Å and FeAl2 at 2.17 Å beneath it as cut"]}, "method": {"name": "r²SCAN on a slab", "program": "dft", "known_error": "In our r²SCAN tests on four faces of Fe and Ni, work functions were 0.25 to 1.0 eV too low, and Fe's mean surface energy matched measurement; other magnets' are untested."}, "notes": ["The slab was started in the crystal's magnetic order, and no other was tried at the face.", "The surface stress is rough: in our test on one face of a metal, it went from 0.8 to 1.9 N/m with the mesh and the thickness.", "The moments are sizes, for each element's outermost atoms, however deep those lie. Each is within a sphere whose radius is about 0.4 of its atom's shortest bond, so a change in that bond at the face changes the value by that alone.", "The cut breaks 37.7 Al–Al (2.54 to 2.88 Å) and 8.4 Mn–Al (2.56 Å) bonds per nm², for the two new faces together.", "The slab's two sides differ, so its energy and stress are their means, and any pair of numbers is in the order of the terminations.", "The slab is bare and stoichiometric. A learned potential (PET-OMat) chose its cut and starting positions, from which r²SCAN relaxed it, with its middle held. A reconstruction may have been missed, and no other thickness was tried.", "The remaining notes are on the crystal's structure and ground state.", "r²SCAN puts the magnetic metals Cr, Fe and Co too low in energy beside many of their compounds, so one that has been made can seem unstable, most of all where that element is among its competing phases.", "r²SCAN can give a metal moments that are too large, or that the real one lacks, and can choose the wrong order."], "values": {"mean_surface_energy_J_per_m2": 1.42, "work_function_eV": [4.42, 4.62], "mean_tensile_surface_stress_averaged_over_directions_N_per_m": 1.9, "outer_atoms_move_out_from_slab_middle_A": [{"Al": 0.05}, {"Al": -0.01}], "moment_within_spheres_of_topmost_atoms_μB": [{"Mn": 2.75, "Fe": 0.47}, {"Mn": 0.92, "Fe": 0.31}], "their_moment_within_spheres_in_the_crystal_μB": [{"Mn": 1.01, "Fe": 0.54}, {"Mn": 1.01, "Fe": 0.54}]}, "structure": {"cell": {"a": 8.72, "b": 7.449, "c": 6.405}, "sites": [["Mn", "2a", 0, 0, 0], ["Fe", "2b", 0.5, 0, 0.0773], ["Al", "4c", 0.1507, 0, 0.6819], ["Al", "4c", 0.3488, 0, 0.3909], ["Al", "4d", 0, 0.1827, 0.3279], ["Al", "4e", 0.5, 0.1828, 0.7484], ["Al", "8f", 0.2513, 0.1752, 0.0359]], "relaxed_in": "r²SCAN", "starting_structure": "a calculated one from the Materials Project", "slab": {"atoms": 56, "thickness_A": 17.4, "surface_cell": {"a": 6.4, "b": 7.45, "gamma": 90.0}}}, "ground_state": {"method": "r²SCAN", "program": "dft", "energy_above_hull_meV_per_atom": 8, "magnetic_order": "antiferromagnetic"}, "notes_on_the_results": {"notes": ["Another cut of this face gives 1.46 J/m², as the mean of its two sides."]}, "run_times": {"this_property": ["The learned potential PET-OMat, first guess at the structure, which DFT may not use (28 atoms): 7 s on 4 vCPUs (AMD EPYC).", "The learned potential PET-OMat, screening and relaxations of candidate slabs, 4 runs: from 46 s (at most 96 atoms, 1 face) to 3.1 min (at most 200 atoms, 4 faces) on 16 vCPUs (AMD EPYC), summing to 7.5 min.", "r²SCAN relaxation in a fixed cell, 5 runs (spin-polarised, cell with vacuum, 5 steps): from 84 s (56 atoms, 30 k-points) to 3.0 min (84 atoms, 20 k-points) on 16 vCPUs (AMD EPYC), summing to 11 min.", "r²SCAN single point, 8 runs (spin-polarised): from 60 s (28 atoms, 576 k-points) to 8.0 min (84 atoms, 42 k-points, cell with vacuum) on 16 vCPUs (AMD EPYC), summing to 22 min.", "Together these used 11 vCPU-hours.", "These runs were for 5 cuts of its faces together."]}}